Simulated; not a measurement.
{"material": "amorphous La₅₅Al₄₅ oxynitride with 27% N", "family": "amorphous high-κ oxides", "design": {"base": "Al", "second": "La", "second_percent": 55, "third": null, "third_percent": 0, "fourth": null, "fourth_percent": 0, "nitrogen": 27}, "nominal_atomic_percent": {"Al": 19.38, "La": 23.69, "N": 15.37, "O": 41.56}, "method": "One cell of this glass, which learned potentials quenched from the melt and DFT then relaxed. One cell's values scatter about the glass's. Springs kept the hot anions from pairing. So fast a quench leaves more disorder than a real glass has, and the composition may really crystallise or unmix. VASP then calculated the cells in r²SCAN+rVV10 at one k-point, without spin. A cell counts as relaxed if no force is over 0.15 eV/Å. A learned potential proposes how the ions follow a strain or a field, and directions in which it slides are pinned. That can leave one cell's modulus a fifth too high. The moduli are Voigt's averages, an upper bound. Neighbours are counted within 1.32 times the cation's usual distance to its three nearest anions, and their means are over the cations. The mean bond length averages each kind of bond's median. The formation energy is from the elements' crystals and molecules, whose runs had their own cutoff and k-meshes, with no correction. The electrons' responses are plain r²SCAN's. The spectrum is of independent electrons on a finer mesh, with the empty bands raised by HSE06's shift. Tauc's line is fitted where α is 30,000 to 200,000 per cm, and no gap is given where it ends well below the cells' lowest transitions. The index is at 633 nm, from ε∞ in a finite field, with that spectrum's dispersion.", "check_against_measurements": {"summary": "Against measurements on dense films and bulk glasses of oxides and oxynitrides, this method's mean error, and its root-mean-square error in a change, were: density 1% low and 5% (45 cases); Young's modulus 18% low and 21% (29 cases); index 1% high and 3% (34 cases); dielectric constant κ 3% low and 37% (76 cases); Tauc gap 13% low and 23% (31 cases, and 1 with no value). Over amorphous materials of all sorts, they were 1% high and 2% for 50 bond lengths, and 1% high and 13% for 53 coordination numbers. No formation energy or thermal conductivity was compared.", "properties": {"density": {"bar": "met", "least_change_taken_as_resolved": "12%"}, "Young's modulus": {"bar": "missed, with an error in a change of 21% (23% among films), against a bar of 11% and 64% for predicting no change", "least_change_taken_as_resolved": "26%"}, "refractive index": {"bar": "missed, with an error in a change of 4.1% among films, against a bar of 3.5% and 19% for predicting no change", "least_change_taken_as_resolved": "7%"}, "dielectric constant κ": {"bar": "missed, with an error in a change of 37% (45% among films), against a bar of 15% and 90% for predicting no change", "least_change_taken_as_resolved": "57%"}, "Tauc gap": {"bar": "missed, with an error in a change of 23%, against a bar of 9% and 39% for predicting no change", "least_change_taken_as_resolved": "26%"}, "mean bond length": {"bar": "missed, with an error in a change of 2.7% among films, against a bar of 2% and 22% for predicting no change", "least_change_taken_as_resolved": "4%"}, "mean coordination number": {"bar": "missed, with an error in a change of 13% (15% among films), against a bar of 10% and 69% for predicting no change", "least_change_taken_as_resolved": "17%"}}}, "known_limit": "In the comparison with measurements, five of nine films with much La or Zr had a calculated κ of 1.6 to 1.8 times the measured one, though two of LaLuO₃ had a third too little. So a rise in κ that comes from adding either may not be real.", "atoms_in_the_cell": {"Al": 19, "La": 24, "N": 15, "O": 42}, "density_g_per_cm3": 5.208, "youngs_modulus_gpa": 83.845, "mean_coordination": 5.256, "mean_bond_length_angstrom": 2.263, "formation_energy_ev_per_atom": -2.932, "static_dielectric_constant": 21.562, "refractive_index": 2.088, "tauc_gap_ev": 3.747, "bulk_modulus_gpa": 84.352, "shear_modulus_gpa": 31.418, "electronic_dielectric_constant": 4.185, "hse06_gap_between_levels_at_gamma_ev": 3.604, "failures": [], "structure_from_the_learned_potential": {"cubic_cell_side_angstrom": 11.444, "positions_angstrom": {"Al": [[6.897, 8.519, 0.169], [1.497, 4.914, 5.791], [7.193, 0.252, 0.539], [11.376, 8.417, 8.199], [5.111, 2.446, 11.427], [4.537, 6.322, 7.157], [5.388, 9.732, 2.435], [3.113, 10.37, 3.379], [4.729, 8.43, 9.273], [3.884, 7.717, 0.889], [0.242, 0.119, 1.883], [6.814, 7.207, 2.71], [0.555, 2.676, 7.735], [2.349, 8.652, 10.011], [3.28, 2.427, 9.214], [9.487, 1.215, 7.531], [1.171, 5.62, 1.252], [10.256, 5.49, 6.922], [9.263, 2.18, 1.789]], "La": [[9.302, 9.425, 6.42], [2.408, 2.466, 2.762], [8.734, 10.188, 2.878], [5.548, 5.531, 10.685], [0.51, 11.286, 5.297], [10.524, 3.135, 4.61], [10.679, 11.13, 9.985], [10.631, 7.125, 4.137], [8.267, 7.19, 9.012], [7.059, 1.002, 5.752], [0.371, 2.989, 11.008], [4.17, 6.077, 3.524], [5.727, 9.009, 5.799], [10.841, 8.198, 0.299], [3.129, 11.228, 7.699], [6.319, 3.203, 2.892], [2.029, 8.058, 6.3], [8.373, 3.289, 9.525], [3.093, 11.267, 0.233], [7.255, 5.367, 5.823], [2.238, 5.593, 9.185], [8.699, 5.394, 1.295], [3.919, 3.194, 5.988], [6.842, 11.121, 9.104]], "N": [[6.81, 10.027, 1.288], [9.748, 1.239, 5.725], [0.132, 4.252, 6.846], [3.63, 7.379, 10.5], [10.582, 2.023, 8.808], [0.609, 9.895, 7.274], [1.737, 0.059, 2.937], [6.458, 8.644, 9.796], [5.785, 7.236, 1.077], [3.018, 5.271, 6.812], [6.659, 5.468, 3.243], [10.675, 7.283, 6.939], [3.665, 9.309, 1.836], [4.137, 8.071, 7.556], [5.924, 0.954, 10.836]], "O": [[2.734, 9.819, 5.043], [8.548, 7.643, 2.869], [3.972, 1.905, 1.205], [9.547, 3.114, 0.287], [5.82, 8.38, 3.564], [8.826, 5.027, 7.877], [7.595, 7.822, 6.728], [7.901, 5.34, 10.539], [4.202, 1.953, 7.822], [9.118, 10.997, 8.111], [8.566, 7.773, 0.095], [7.838, 1.155, 1.948], [4.169, 3.823, 3.596], [7.684, 10.33, 4.968], [6.232, 3.692, 0.585], [6.27, 3.164, 5.363], [1.369, 6.34, 4.713], [7.783, 1.786, 7.848], [1.398, 7.711, 8.859], [2.73, 6.434, 1.579], [1.526, 1.467, 6.8], [10.211, 8.717, 9.482], [1.689, 3.484, 4.745], [10.544, 9.451, 4.422], [4.125, 3.508, 10.306], [4.814, 10.997, 3.599], [1.085, 3.914, 1.632], [0.714, 0.86, 0.342], [5.224, 6.483, 5.542], [5.709, 5.565, 8.239], [1.74, 3.298, 8.982], [8.879, 3.524, 2.868], [10.646, 10.187, 1.447], [10.605, 1.359, 2.608], [0.747, 5.521, 10.961], [3.623, 9.863, 9.608], [8.598, 0.058, 10.87], [1.226, 9.548, 10.967], [2.617, 0.907, 9.705], [9.563, 5.29, 5.204], [5.618, 11.048, 7.037], [11.112, 6.388, 1.881]]}}, "structure_relaxed_by_dft": {"cubic_cell_side_angstrom": 11.467, "positions_angstrom": {"Al": [[6.915, 8.534, 0.167], [1.491, 4.926, 5.794], [7.227, 0.261, 0.54], [11.411, 8.426, 8.213], [5.13, 2.458, 11.454], [4.528, 6.357, 7.16], [5.393, 9.768, 2.428], [3.12, 10.383, 3.395], [4.742, 8.444, 9.289], [3.898, 7.729, 0.897], [0.237, 0.114, 1.901], [6.809, 7.225, 2.72], [0.565, 2.684, 7.742], [2.356, 8.665, 10.02], [3.289, 2.431, 9.224], [9.517, 1.231, 7.565], [1.176, 5.623, 1.242], [10.271, 5.497, 6.924], [9.293, 2.186, 1.803]], "La": [[9.304, 9.42, 6.449], [2.396, 2.45, 2.745], [8.727, 10.199, 2.891], [5.552, 5.548, 10.696], [0.486, 11.316, 5.322], [10.565, 3.137, 4.625], [10.712, 11.15, 10.005], [10.637, 7.134, 4.116], [8.301, 7.197, 9.025], [7.073, 1.011, 5.802], [0.373, 3.0, 11.004], [4.167, 6.059, 3.529], [5.712, 9.039, 5.8], [10.854, 8.219, 0.301], [3.132, 11.24, 7.709], [6.338, 3.198, 2.91], [2.024, 8.06, 6.304], [8.372, 3.275, 9.587], [3.085, 11.276, 0.229], [7.271, 5.399, 5.818], [2.3, 5.606, 9.224], [8.674, 5.406, 1.316], [3.912, 3.21, 5.994], [6.854, 11.137, 9.139]], "N": [[6.812, 10.057, 1.271], [9.789, 1.258, 5.759], [0.12, 4.244, 6.832], [3.65, 7.407, 10.526], [10.629, 2.021, 8.84], [0.639, 9.91, 7.302], [1.724, 0.039, 2.979], [6.472, 8.649, 9.818], [5.804, 7.247, 1.082], [3.01, 5.307, 6.809], [6.659, 5.479, 3.26], [10.694, 7.291, 6.962], [3.666, 9.318, 1.847], [4.128, 8.103, 7.575], [5.991, 0.997, 10.848]], "O": [[2.806, 9.827, 5.078], [8.549, 7.653, 2.869], [3.974, 1.898, 1.187], [9.572, 3.102, 0.288], [5.845, 8.426, 3.557], [8.837, 5.042, 7.887], [7.59, 7.822, 6.717], [7.909, 5.358, 10.553], [4.214, 1.973, 7.827], [9.133, 11.027, 8.115], [8.586, 7.795, 0.097], [7.869, 1.15, 1.957], [4.173, 3.803, 3.587], [7.689, 10.362, 4.993], [6.248, 3.709, 0.593], [6.281, 3.165, 5.368], [1.346, 6.35, 4.719], [7.808, 1.786, 7.898], [1.402, 7.712, 8.881], [2.743, 6.43, 1.571], [1.535, 1.472, 6.805], [10.232, 8.725, 9.479], [1.7, 3.491, 4.746], [10.533, 9.466, 4.443], [4.136, 3.5, 10.33], [4.817, 11.031, 3.579], [1.094, 3.918, 1.628], [0.74, 0.874, 0.374], [5.219, 6.504, 5.549], [5.653, 5.599, 8.284], [1.759, 3.314, 8.978], [8.901, 3.536, 2.871], [10.661, 10.211, 1.459], [10.63, 1.358, 2.622], [0.768, 5.522, 10.967], [3.639, 9.885, 9.632], [8.631, 0.064, 10.889], [1.228, 9.569, 10.971], [2.617, 0.915, 9.726], [9.59, 5.308, 5.206], [5.622, 11.063, 7.061], [11.148, 6.409, 1.867]]}}, "run_times": ["melt and quench on the learned potential PET-MAD-S 1.6 (with VASP's single points, to correct its pressure), 6 runs (100 to 102 atoms): 6,630 to 7,653 s each on 4 vCPUs (AMD EPYC).", "r²SCAN+rVV10 relaxation in VASP, 6 runs (100 to 102 atoms): 442 to 1,111 s each on 16 vCPUs (AMD EPYC, Intel Xeon).", "r²SCAN response to a field in VASP, 4 runs (100 to 102 atoms): 1,927 to 4,717 s each on 16 vCPUs (AMD EPYC, Intel Xeon).", "r²SCAN+rVV10 force constants in VASP, 4 runs (100 to 102 atoms): 806 to 1,756 s each on 16 vCPUs (AMD EPYC, Intel Xeon).", "r²SCAN+rVV10 elastic constants in VASP, 6 runs (100 to 102 atoms): 2,062 to 4,326 s each on 16 vCPUs (AMD EPYC).", "HSE06 levels in VASP, 4 runs (100 to 102 atoms): 271 to 478 s each on 16 vCPUs (AMD EPYC, Intel Xeon).", "r²SCAN optical spectrum in VASP, 4 runs (100 to 102 atoms): 1,029 to 1,583 s each on 16 vCPUs (AMD EPYC, Intel Xeon)."]}